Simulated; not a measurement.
{"material": "amorphous SiO₂/largely crystalline HfO₂ with an oxide layer of Ac, at 10.9×10¹⁴ cations/cm²", "family": "thinner and thicker dipole layers between amorphous silica and largely crystalline hafnia", "design": {"dopant": "Ac", "codopant": null, "share": 50, "cations": 12}, "added_cations_1e14_per_cm2": {"Ac": 10.88}, "method": "Learned potentials made this structure. NEP89 quenched the two films, and PET-MAD relaxed them, and then, with every mass set to 25 u, melted the middle of the stack at 5000 K, held it at 3200 K for 4.5 ps, cooled it to 1400 K in 9 ps and then to 100 K, and relaxed it. r²SCAN at 500 eV (PAW, Γ point, dipole correction) then relaxed it for up to 12 steps, towards 0.12 eV/Å. Atoms tagged 0 stayed where the potentials put them, and those tagged 2 moved as one body. The undoped stacks' and crystalline oxides' values were calculated beforehand in the DFT code, with the same PAW files. A threshold shift is the vacuum step of a blank, which is the same stack with a layer of HfO₂, less this stack's. The blank's layer has as many cations as this one. What HSE06 adds to the blank is taken from a blank with eight. No cell was tested for whether bonds still join the silica to the hafnia.", "check_against_measurements": "At this dose the method failed its check. With La, Al and Y, mean shifts from the blank were 0.37 V off, where predicting no shift gives 0.29, though the three came out in the measured order. From the stack with no layer, which wasn't the check's zero, they were 0.20 V off. The measured values were interpolated or scaled from other doses, and the other elements and quantities are unchecked at this one. No measured shift was compared for Ac.", "limits": "There is no silicon channel, gate metal or fixed charge, and the layer was put at the interface by hand. The potentials have no explicit long-range electrostatics. PET-MAD's energies favour large dipoles more than r²SCAN's do, so it probably exaggerates differences between layers. The slab's free faces can set its gap. The melt's height is fixed by an assumed volume for each oxide, which the added thickness mostly repeats.", "note": "This is one small glass. Its step scatters from glass to glass by 0.6 to 1.2 V, depending on the layer, so only the mean of many is a prediction. A state's shares are as the DFT code divides it among the atoms, and another division would give other shares.", "zero_of_the_shifts": "The blank only adds HfO₂ to HfO₂, which should shift nothing, yet its vacuum step lies 0.41 ± 0.05 V from that of the stack with no layer, for an unknown cause. So the zero of these shifts is unsure by about that much, and those from the blank were mostly more negative than the measured ones.", "threshold_shift_of_all_cells_V": {"mean": -0.761, "standard_error": 0.081, "cells": 127, "mean_from_the_stack_with_no_layer": -0.349}, "r2SCAN": {"vacuum_step_hafnia_less_silica_eV": -0.385, "slab_gap_eV": 4.181, "highest_filled_state_shares": {"Si": 0.0, "O": 0.94, "Hf": 0.02, "Ac": 0.03}, "lowest_empty_state_shares": {"Si": 0.13, "O": 0.66, "Hf": 0.01, "Ac": 0.19}, "threshold_shift_V": -1.528, "largest_force_left_eV_per_angstrom": 0.218, "dopants": {"Ac": {"effective_coordination_number": 5.61, "oxygen_bond_angstrom": 2.534, "share_of_its_oxygens_on_Si": 0.6, "share_of_its_oxygens_on_Hf": 0.42}}, "Si_O_Si_bridges": 37, "oxygens_on_one_Si": 22, "O_O_bonds": 0}, "structure_from_the_learned_potentials": {"cell_angstrom": [10.5, 10.5, 32.0], "elements": "Si O Si O O O O O O Si O O O O Si Si O Si O Si O O O O Si O Si Si O O Si O O Si Si Si O O O Si O Si O O O Si Si Si Si O O O O O O O O O O O Si Si O O Si O O Si O O O O O O O Hf Hf O O Hf O O O Hf O O Hf O Hf O O Hf O Hf O O Hf Hf O O Hf O O Hf O O O O Hf Hf Hf O O O O O Hf O Hf O O O O O O O O Hf Hf O O O Hf Hf Hf O O O O O O Hf Hf O Ac O O Ac Ac O O Ac Ac Ac O O O O O O Ac Ac Ac O O Ac O O Ac O Ac O O O", "tags": "000101000011010100011110011110011111011001010010000110010001110111100011112121111121212121212111112212112121222211122122222112111221221212221222111111111111111111111111111111", "positions_angstrom": [[9.522, 5.212, 6.62], [1.116, 10.161, 7.83], [8.882, 2.516, 6.613], [10.327, 3.044, 12.001], [2.77, 6.05, 5.787], [0.916, 0.908, 17.586], [8.828, 3.955, 5.836], [6.67, 3.954, 9.186], [2.35, 8.626, 5.905], [1.227, 9.735, 6.24], [0.774, 0.736, 12.253], [1.999, 5.28, 16.246], [7.623, 1.512, 6.346], [4.166, 8.263, 10.262], [9.323, 7.994, 6.559], [3.392, 4.542, 9.372], [2.025, 3.406, 5.525], [4.542, 7.228, 9.07], [2.175, 1.933, 7.575], [2.712, 9.105, 10.509], [8.901, 1.229, 10.779], [0.715, 1.742, 9.74], [6.494, 7.865, 12.644], [5.944, 7.46, 8.251], [6.15, 8.318, 6.871], [2.524, 9.066, 12.103], [2.196, 6.78, 15.641], [10.422, 8.112, 9.588], [2.714, 0.084, 9.76], [8.635, 5.38, 7.987], [1.447, 2.0, 6.118], [7.315, 9.565, 10.845], [6.01, 2.271, 11.103], [6.962, 9.418, 12.545], [5.475, 1.363, 17.654], [10.468, 1.601, 11.187], [1.71, 0.561, 5.397], [4.163, 3.127, 9.586], [8.416, 9.725, 13.233], [3.375, 7.465, 6.355], [9.518, 6.581, 5.777], [0.752, 0.996, 15.952], [7.717, 8.217, 6.452], [4.599, 5.727, 9.626], [3.365, 7.484, 7.981], [2.111, 4.739, 6.501], [9.006, 3.972, 12.027], [8.258, 4.146, 8.962], [6.875, 0.624, 7.512], [3.033, 4.495, 7.796], [9.944, 7.774, 8.065], [5.852, 10.356, 13.24], [1.638, 2.327, 15.484], [5.924, 9.937, 6.964], [8.842, 2.826, 8.21], [9.889, 9.603, 10.006], [4.935, 7.755, 5.9], [0.576, 4.932, 6.999], [10.242, 9.147, 5.871], [1.524, 8.168, 9.856], [8.467, 10.371, 9.976], [5.703, 2.69, 9.577], [5.98, 1.523, 8.504], [9.695, 7.185, 10.666], [6.194, 3.265, 12.411], [8.763, 4.391, 10.462], [9.159, 5.325, 12.835], [1.67, 0.915, 8.728], [10.326, 1.927, 6.241], [8.086, 10.448, 8.357], [2.399, 4.877, 10.546], [7.811, 3.097, 12.724], [0.814, 4.098, 19.188], [6.805, 6.238, 20.843], [1.42, 4.65, 26.598], [3.389, 7.07, 18.633], [8.425, 6.095, 25.068], [4.789, 8.759, 22.108], [8.298, 8.846, 22.588], [10.029, 7.696, 22.446], [9.701, 1.466, 20.648], [9.563, 7.481, 17.834], [6.668, 2.259, 24.592], [10.189, 2.228, 22.408], [1.413, 2.206, 26.536], [8.858, 10.109, 19.039], [3.168, 3.502, 26.174], [7.488, 3.475, 21.474], [6.67, 3.509, 26.179], [1.398, 1.332, 22.87], [4.923, 9.901, 26.595], [3.278, 2.104, 22.366], [10.166, 7.502, 24.577], [3.436, 7.356, 22.458], [8.462, 1.131, 22.893], [10.417, 9.232, 21.237], [8.413, 10.268, 21.048], [4.842, 10.107, 20.456], [6.673, 10.229, 24.782], [8.425, 9.907, 26.593], [6.52, 2.054, 22.524], [3.173, 4.973, 24.783], [1.384, 6.588, 19.061], [6.643, 7.66, 22.288], [10.169, 10.228, 24.771], [3.526, 1.033, 20.708], [3.167, 2.252, 24.587], [2.579, 3.705, 21.311], [4.923, 0.844, 25.073], [10.172, 8.756, 26.161], [1.42, 0.84, 25.06], [10.161, 2.256, 24.581], [5.408, 10.44, 18.483], [3.312, 6.281, 20.772], [8.42, 6.317, 22.902], [8.421, 2.214, 26.544], [4.923, 6.092, 25.071], [2.557, 3.984, 13.417], [3.174, 8.754, 26.165], [6.683, 7.507, 24.586], [3.176, 7.5, 24.582], [3.174, 10.225, 24.774], [4.917, 4.653, 26.603], [1.432, 6.64, 22.708], [3.354, 8.826, 19.7], [1.422, 7.459, 26.53], [4.891, 0.877, 22.995], [10.142, 5.618, 18.226], [8.518, 5.117, 21.178], [8.432, 7.463, 26.543], [6.672, 4.98, 24.789], [6.807, 8.883, 20.542], [8.42, 0.848, 25.066], [1.422, 6.087, 25.064], [1.401, 5.242, 20.822], [4.915, 2.21, 26.548], [8.597, 4.755, 19.167], [4.928, 7.46, 26.541], [8.422, 4.657, 26.6], [10.171, 4.974, 24.779], [6.626, 0.874, 20.887], [6.678, 8.757, 26.171], [10.168, 3.503, 26.17], [1.423, 9.901, 26.585], [5.174, 4.425, 20.323], [9.678, 1.294, 15.691], [2.381, 7.846, 16.89], [4.549, 9.046, 15.759], [7.336, 0.991, 14.917], [6.819, 9.452, 16.016], [3.51, 6.97, 14.682], [9.168, 2.228, 18.378], [0.355, 4.42, 14.599], [2.607, 3.277, 17.722], [5.859, 4.811, 12.066], [10.038, 6.499, 20.784], [5.029, 7.635, 17.596], [0.902, 6.969, 14.645], [3.853, 5.14, 18.474], [4.785, 2.552, 18.503], [3.127, 1.766, 13.548], [7.468, 6.645, 11.002], [0.647, 9.127, 18.921], [7.026, 1.76, 17.301], [5.372, 2.69, 13.646], [7.313, 8.412, 18.122], [4.689, 1.097, 16.207], [1.393, 10.286, 15.07], [0.327, 9.045, 13.261], [4.955, 3.315, 22.356], [3.599, 5.816, 12.453], [9.897, 4.3, 16.772], [4.996, 6.301, 22.946], [10.306, 4.136, 21.858]]}, "structure_after_r2SCAN": {"cell_angstrom": [10.5, 10.5, 32.0], "elements": "Si O Si O O O O O O Si O O O O Si Si O Si O Si O O O O Si O Si Si O O Si O O Si Si Si O O O Si O Si O O O Si Si Si Si O O O O O O O O O O O Si Si O O Si O O Si O O O O O O O Hf Hf O O Hf O O O Hf O O Hf O Hf O O Hf O Hf O O Hf Hf O O Hf O O Hf O O O O Hf Hf Hf O O O O O Hf O Hf O O O O O O O O Hf Hf O O O Hf Hf Hf O O O O O O Hf Hf O Ac O O Ac Ac O O Ac Ac Ac O O O O O O Ac Ac Ac O O Ac O O Ac O Ac O O O", "tags": "000101000011010100011110011110011111011001010010000110010001110111100011112121111121212121212111112212112121222211122122222112111221221212221222111111111111111111111111111111", "positions_angstrom": [[9.522, 5.212, 6.62], [1.116, 10.161, 7.83], [8.882, 2.516, 6.613], [10.423, 2.991, 11.918], [2.77, 6.05, 5.787], [1.32, 0.727, 17.207], [8.828, 3.955, 5.836], [6.67, 3.954, 9.186], [2.35, 8.626, 5.905], [1.227, 9.735, 6.24], [0.791, 0.634, 12.122], [2.01, 5.283, 16.179], [7.623, 1.512, 6.346], [4.183, 8.324, 10.194], [9.323, 7.994, 6.559], [3.366, 4.567, 9.377], [2.025, 3.406, 5.525], [4.542, 7.228, 9.07], [2.175, 1.933, 7.575], [2.752, 9.155, 10.469], [8.892, 1.202, 10.748], [0.676, 1.738, 9.671], [6.113, 7.883, 12.476], [5.944, 7.46, 8.251], [6.15, 8.318, 6.871], [2.64, 9.163, 12.056], [2.482, 6.695, 15.488], [10.458, 8.095, 9.593], [2.764, 0.147, 9.724], [8.635, 5.38, 7.987], [1.447, 2.0, 6.118], [7.143, 9.622, 10.722], [5.966, 2.265, 11.114], [6.777, 9.368, 12.385], [5.896, 1.079, 17.544], [10.472, 1.538, 11.125], [1.71, 0.561, 5.397], [4.153, 3.152, 9.588], [8.303, 9.394, 12.987], [3.375, 7.465, 6.355], [9.518, 6.581, 5.777], [1.252, 0.719, 15.571], [7.717, 8.217, 6.452], [4.6, 5.732, 9.629], [3.365, 7.484, 7.981], [2.111, 4.739, 6.501], [9.088, 3.884, 11.982], [8.258, 4.146, 8.962], [6.875, 0.624, 7.512], [3.033, 4.495, 7.796], [9.944, 7.774, 8.065], [5.796, 10.395, 13.143], [1.941, 2.144, 15.094], [5.924, 9.937, 6.964], [8.842, 2.826, 8.21], [9.799, 9.528, 10.023], [4.935, 7.755, 5.9], [0.576, 4.932, 6.999], [10.242, 9.147, 5.871], [1.554, 8.28, 9.789], [8.412, 10.342, 9.974], [5.689, 2.702, 9.579], [5.98, 1.523, 8.504], [9.899, 7.093, 10.689], [6.319, 3.209, 12.446], [8.812, 4.349, 10.441], [9.224, 5.218, 12.824], [1.67, 0.915, 8.728], [10.326, 1.927, 6.241], [8.086, 10.448, 8.357], [2.326, 4.981, 10.467], [7.942, 2.95, 12.649], [1.329, 3.847, 18.734], [7.362, 6.046, 20.352], [1.956, 4.399, 26.142], [3.836, 6.8, 18.408], [8.962, 5.844, 24.612], [5.468, 8.541, 22.01], [8.839, 8.594, 22.242], [10.561, 7.446, 22.025], [10.279, 1.17, 20.251], [10.049, 7.175, 17.339], [7.205, 2.008, 24.136], [10.765, 1.974, 21.961], [1.95, 1.955, 26.079], [9.302, 9.8, 18.684], [3.705, 3.251, 25.718], [7.974, 3.26, 20.965], [7.206, 3.258, 25.722], [1.918, 0.999, 22.484], [5.46, 9.649, 26.138], [3.759, 1.816, 21.907], [10.703, 7.251, 24.121], [3.962, 7.178, 21.877], [9.012, 0.925, 22.471], [10.919, 9.001, 20.86], [8.952, 9.992, 20.69], [5.428, 9.876, 20.388], [7.21, 9.978, 24.325], [8.962, 9.656, 26.136], [7.062, 1.875, 22.067], [3.71, 4.722, 24.326], [1.839, 6.368, 18.75], [7.184, 7.386, 21.915], [10.706, 9.977, 24.315], [3.914, 0.642, 20.351], [3.704, 2.001, 24.13], [2.899, 3.327, 20.945], [5.46, 0.592, 24.616], [10.709, 8.505, 25.704], [1.957, 0.589, 24.604], [10.698, 2.005, 24.124], [5.802, 10.149, 18.34], [3.785, 5.811, 20.395], [8.938, 6.045, 22.484], [8.958, 1.963, 26.088], [5.46, 5.84, 24.615], [2.934, 3.838, 13.149], [3.711, 8.503, 25.708], [7.22, 7.256, 24.13], [3.713, 7.249, 24.126], [3.711, 9.974, 24.318], [5.454, 4.401, 26.146], [1.974, 6.406, 22.286], [3.956, 8.275, 19.97], [1.959, 7.208, 26.074], [5.455, 0.597, 22.499], [10.752, 5.335, 17.642], [9.021, 4.914, 20.682], [8.969, 7.212, 26.087], [7.208, 4.728, 24.333], [7.319, 8.649, 20.234], [8.957, 0.596, 24.61], [1.958, 5.835, 24.608], [1.841, 4.948, 20.414], [5.452, 1.958, 26.092], [9.182, 4.53, 18.712], [5.464, 7.209, 26.085], [8.959, 4.406, 26.143], [10.708, 4.722, 24.322], [7.189, 0.644, 20.505], [7.214, 8.506, 25.714], [10.705, 3.252, 25.714], [1.96, 9.649, 26.129], [5.682, 4.251, 19.924], [10.207, 0.501, 15.064], [2.72, 7.783, 16.711], [4.82, 8.932, 15.514], [7.621, 0.829, 14.739], [7.136, 9.268, 15.749], [3.886, 6.668, 14.681], [9.627, 2.068, 18.086], [0.788, 4.259, 14.233], [3.161, 2.95, 17.308], [6.075, 4.768, 12.1], [10.538, 6.273, 20.402], [5.39, 7.486, 17.392], [1.346, 6.92, 14.329], [4.288, 4.927, 18.004], [5.272, 2.314, 18.392], [3.491, 1.466, 13.191], [7.709, 6.599, 11.338], [1.024, 8.87, 18.504], [7.441, 1.461, 17.122], [5.624, 2.585, 13.722], [7.707, 8.125, 17.796], [4.995, 0.932, 16.161], [2.19, 10.118, 14.785], [0.406, 9.05, 13.295], [5.432, 3.032, 21.9], [3.788, 5.887, 12.377], [10.226, 3.859, 16.331], [5.504, 6.049, 22.459], [10.756, 3.888, 21.442]]}, "run_times": ["melt and quench of 2 cells with the learned potential PET-MAD, 64 runs (174 atoms): 2,699 to 5,147 s each on 4 vCPUs (AMD EPYC, Intel Xeon).", "r²SCAN relaxation, 128 runs (174 atoms): 419 to 4,135 s each on 16 vCPUs (AMD EPYC, Intel Xeon).", "a step, with no result as it stopped with an error, 8 runs: 7 to 9 s each on 16 vCPUs (AMD EPYC, Intel Xeon)."]}